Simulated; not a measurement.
{"series": "Sb in place of the X (X is the site's own atom), at the dangling bond that H114 leaves in a stack of HfO₂/SiO₂ on Si(001), and in stacks of the same bonding, by the channel's share of Ge", "what_changes": "the channel's share of Ge", "about": "These values are gathered from the members' own records, and the series may have further members that aren't given here. A pair of members is compared in the methods that have both. The methods disagree on it if two put it in opposite orders, each by more than any stated margin, and it's otherwise too close to tell if one is within that margin. Signs are counted likewise. A percentage is null where the mean size is within the margin. Agreement between methods doesn't show that they're right.", "quantities": [{"quantity": "the energy that passivation takes up, in eV, with atoms exchanged with their elements and the Fermi level at mid-gap in the material that each member names", "methods_and_checks": [{"for": ["0%: a dangling bond on Si, backed by two Si and one O, with Si"], "about": "Plane-wave PAW DFT, with waves that fade out about a cutoff of 510 eV and end at 561, the one k-point (¼, ¼, ¼) and 0.01 eV of Gaussian smearing. The meta-GGA r²SCAN and the screened hybrid HSE06 each relaxed all the atoms, at a fixed lattice. The learned potential PET-MAD proposed the forms. Each defect is in its lowest held charge, and a group such as OH is whole unless a note says otherwise. A layer's band edges are calculated apart, in the same functional on a k-mesh, and lined up by the potential at its inner atoms. They are the bulk material's, and lack a thin layer's confinement, though a monolayer's are those of the lone sheet. A crystal's have r²SCAN's shift from spin–orbit coupling, which nothing else has, and a glass's lie in the tails of its bands. Against 10 measured activation energies of H₂'s reaction with dangling bonds and of the H's loss, with zero-point terms, HSE06 was 0.35 eV off on average (16% of their size). That missed our marks, but beat predicting no change between like cases. The others' mean misses were: HISS 0.36 eV (17%), r²SCAN 0.39 eV (18%). At the Si and Ge of a channel, its barriers counted from H₂ in the gas were on average 0.33 eV too low (21%), and its energies to free an H atom 0.48 eV too high (18%). Some of the measured barriers count from H₂ dissolved in the oxide, which could move that first error by 0.1 eV (6%) either way. Those are all in Si, SiGe, SiC or SiO₂, and no other material's, passivant's or step's energy was checked. r²SCAN's anharmonic X–H stretches were on average 2.6% from 12 measured ones, some of them on free surfaces. That failed our check, as it did no better between like cases than predicting no change. Against 10 measured levels of dangling bonds at Si and SiC under SiO₂, HSE06 was 0.58 eV off on average (28% of the gap). That failed our check, as it did no better between like cases than predicting no change. On Si its +1/0 levels were on average 0.31 eV too low (28%), and its 0/−1 levels 0.13 eV too high (12%). On SiC those of a C adatom over a second-layer C, which may not be the measured centre, were 2.01 eV too high (62%). Against 46 measured levels of main-group defects in bulk crystals, placed in the middle of such stacks' channels, HSE06 gave a value for 43, and was 0.13 eV off on average (7% of the gap). That missed our marks, but beat predicting no change between like cases. Against 24 measured levels of transition metals placed likewise, HSE06 was 0.18 eV off on average (13% of the gap). That passed our check. Against 9 measured levels in insulators, which are less surely assigned, HSE06 gave a value for 7, and was 0.54 eV off on average (8% of the insulator's calculated gap), mostly too low. That missed our marks, but beat predicting no change between like cases. Against 36 measured valence offsets at insulators, HSE06 was 0.73 eV off on average (36% of their size), mostly too low. That missed our marks, but beat predicting no change between like cases. HSE06's isotropic hyperfine couplings were a median of 22% from 9 measured ones. That missed our marks, but beat predicting no change between like cases. For HfO₂/SiO₂ on Si(001), the HSE06 barrier for holes from Si into amorphous SiO₂, as a mean over its interfaces, is 0.61 eV (14%) under the median of 4 laboratories' measurements. For HfO₂/SiO₂ on Si(001), the HSE06 barrier for holes from amorphous HfO₂ into amorphous SiO₂, as a mean over its interfaces, is 0.54 eV (53%) under the median of 2 laboratories' measurements. For HfO₂/SiO₂ on Si(001), the HSE06 barrier for electrons from the valence edge of Si into amorphous SiO₂, as a mean over its interfaces, is 0.63 eV (15%) under the median of 2 laboratories' measurements. "}, {"for": ["25%: a dangling bond on Si, backed by two Ge and one O, with Si₀.₇₅Ge₀.₂₅"], "about": "Plane-wave PAW DFT, with waves that fade out about a cutoff of 510 eV and end at 561, the one k-point (¼, ¼, ¼) and 0.01 eV of Gaussian smearing. The meta-GGA r²SCAN and the screened hybrid HSE06 each relaxed all the atoms, at a fixed lattice. The learned potential PET-MAD proposed the forms. Each defect is in its lowest held charge, and a group such as OH is whole unless a note says otherwise. A layer's band edges are calculated apart, in the same functional on a k-mesh, and lined up by the potential at its inner atoms. They are the bulk material's, and lack a thin layer's confinement, though a monolayer's are those of the lone sheet. A crystal's have r²SCAN's shift from spin–orbit coupling, which nothing else has, and a glass's lie in the tails of its bands. Against 10 measured activation energies of H₂'s reaction with dangling bonds and of the H's loss, with zero-point terms, HSE06 was 0.35 eV off on average (16% of their size). That missed our marks, but beat predicting no change between like cases. The others' mean misses were: HISS 0.36 eV (17%), r²SCAN 0.39 eV (18%). At the Si and Ge of a channel, its barriers counted from H₂ in the gas were on average 0.33 eV too low (21%), and its energies to free an H atom 0.48 eV too high (18%). Some of the measured barriers count from H₂ dissolved in the oxide, which could move that first error by 0.1 eV (6%) either way. Those are all in Si, SiGe, SiC or SiO₂, and no other material's, passivant's or step's energy was checked. r²SCAN's anharmonic X–H stretches were on average 2.6% from 12 measured ones, some of them on free surfaces. That failed our check, as it did no better between like cases than predicting no change. Against 10 measured levels of dangling bonds at Si and SiC under SiO₂, HSE06 was 0.58 eV off on average (28% of the gap). That failed our check, as it did no better between like cases than predicting no change. On Si its +1/0 levels were on average 0.31 eV too low (28%), and its 0/−1 levels 0.13 eV too high (12%). On SiC those of a C adatom over a second-layer C, which may not be the measured centre, were 2.01 eV too high (62%). Against 46 measured levels of main-group defects in bulk crystals, placed in the middle of such stacks' channels, HSE06 gave a value for 43, and was 0.13 eV off on average (7% of the gap). That missed our marks, but beat predicting no change between like cases. Against 24 measured levels of transition metals placed likewise, HSE06 was 0.18 eV off on average (13% of the gap). That passed our check. Against 9 measured levels in insulators, which are less surely assigned, HSE06 gave a value for 7, and was 0.54 eV off on average (8% of the insulator's calculated gap), mostly too low. That missed our marks, but beat predicting no change between like cases. Against 36 measured valence offsets at insulators, HSE06 was 0.73 eV off on average (36% of their size), mostly too low. That missed our marks, but beat predicting no change between like cases. HSE06's isotropic hyperfine couplings were a median of 22% from 9 measured ones. That missed our marks, but beat predicting no change between like cases. For HfO₂/SiO₂ on Si₀.₇₅Ge₀.₂₅(001), the HSE06 barrier for holes from amorphous HfO₂ into amorphous SiO₂, as a mean over its interfaces, is 0.54 eV (53%) under the median of 2 laboratories' measurements. "}], "members": [{"member": "0%: a dangling bond on Si, backed by two Si and one O, with Si", "HSE06": 0.01, "HISS": 0.03, "r²SCAN": 0.0}, {"member": "25%: a dangling bond on Si, backed by two Ge and one O, with Si₀.₇₅Ge₀.₂₅", "HSE06": -0.06, "HISS": -0.02, "r²SCAN": -0.07}], "agreement": {"margin": 0.05, "all methods": {"on_each_member's_sign": {"agree": 0, "disagree": 0, "too_close_to_tell": 2}, "on_each_pair's_order": {"agree": 0, "disagree": 0, "too_close_to_tell": 1}}, "HISS against HSE06": {"on_each_member's_sign": {"agree": 0, "disagree": 0, "too_close_to_tell": 2}, "on_each_pair's_order": {"agree": 0, "disagree": 0, "too_close_to_tell": 1}, "mean_difference": 0.03, "mean_absolute_difference_as_percent_of_the_mean_size": null, "mean_absolute_difference_in_changes_between_members_as_percent_of_their_mean_size": 28.6}, "r²SCAN against HSE06": {"on_each_member's_sign": {"agree": 1, "disagree": 0, "too_close_to_tell": 1}, "on_each_pair's_order": {"agree": 1, "disagree": 0}, "mean_difference": -0.01, "mean_absolute_difference_as_percent_of_the_mean_size": null, "mean_absolute_difference_in_changes_between_members_as_percent_of_their_mean_size": 0.0}}}]}